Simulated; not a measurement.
{"material": "amorphous SiO₂/largely crystalline HfO₂ with an oxide layer of B", "family": "dipole layers between amorphous silica and largely crystalline hafnia", "design": {"dopant": "B", "codopant": null, "share": 50}, "added_cations_1e14_per_cm2": {"B": 7.26}, "method": "Learned potentials made this structure. NEP89 quenched the two films, and PET-MAD relaxed them, and then, with every mass set to 25 u, melted the middle of the stack at 5000 K, held it at 3200 K for 4.5 ps, cooled it to 1400 K in 9 ps and then to 100 K, and relaxed it. r²SCAN at 500 eV (PAW, Γ point, dipole correction) then relaxed it for up to 12 steps, towards 0.12 eV/Å. Atoms tagged 0 stayed where the potentials put them, and those tagged 2 moved as one body. A threshold shift is the vacuum step of a blank, which is the same stack with a layer of HfO₂, less this stack's.", "check_against_measurements": "This method missed its check: for six elements, differences between mean shifts were 0.32 V off, where 0.25 was allowed and predicting no change gives 0.44. That supports a large change's direction, and not its size. The other quantities are unchecked. No measured shift was compared for B.", "limits": "There is no silicon channel, gate metal or fixed charge, and the layer was put at the interface by hand. The potentials have no explicit long-range electrostatics. PET-MAD's energies favour large dipoles more than r²SCAN's do, so it probably exaggerates differences between layers. The slab's free faces can set its gap.", "note": "This is one small glass. Its step scatters by about 0.8 V from glass to glass, so only the mean of many is a prediction. A state's shares are as the DFT code divides it among the atoms, and another division would give other shares.", "caution": "Some of these results are doubtful; see the notes after them.", "zero_of_the_shifts": "The blank only adds HfO₂ to HfO₂, which should shift nothing, yet its vacuum step lies 0.26 ± 0.05 V from that of the stack with no layer, for an unknown cause. So the zero of these shifts is unsure by about that much, and those from the blank were mostly more negative than the measured ones. This layer's mean shift is negative from the blank and positive from the stack with no layer, so the calculation doesn't show which way it moves a threshold.", "threshold_shift_of_all_cells_V": {"mean": -0.07, "standard_error": 0.08, "cells": 127, "mean_from_the_stack_with_no_layer": 0.189}, "r2SCAN": {"vacuum_step_hafnia_less_silica_eV": -0.708, "slab_gap_eV": 4.599, "highest_filled_state_shares": {"O": 0.95, "Si": 0.0, "Hf": 0.05, "B": 0.0}, "lowest_empty_state_shares": {"O": 0.4, "Si": 0.0, "Hf": 0.59, "B": 0.0}, "threshold_shift_V": -0.26, "largest_force_left_eV_per_angstrom": 0.084, "dopants": {"B": {"effective_coordination_number": 2.97, "oxygen_bond_angstrom": 1.366, "share_of_its_oxygens_on_Si": 0.53, "share_of_its_oxygens_on_Hf": 0.26}}, "Si_O_Si_bridges": 43, "oxygens_on_one_Si": 10, "O_O_bonds": 0}, "structure_from_the_learned_potentials": {"cell_angstrom": [10.5, 10.5, 29.0], "elements": "O O O Si O O Si O O Si Si Si O O Si Si O Si O Si O Si Si Si O O Si O Si O O O Si Si O O Si O O Si O O Si O O O O O O O O O O Si O Si Si O O Si O O O O O O O O Si O O O O Hf Hf O O O O O O O O Hf Hf O O Hf O O O Hf O O O O Hf Hf O O O O Hf O Hf O O O Hf O Hf Hf O O O O O Hf Hf Hf O O O Hf Hf O O Hf O Hf O O O Hf O Hf O O O O Hf O Hf O B O O O O O B O O O B O B O B B O O B B", "tags": "01101111001111000100001000001101110101111011110100001100111001111000101021211221222121121211111111222211122221221211122112212211122222112112221111111111111111111111", "positions_angstrom": [[9.99, 1.163, 5.5], [7.074, 1.06, 11.059], [4.61, 1.747, 13.316], [6.334, 0.602, 7.29], [0.212, 8.049, 9.384], [6.652, 7.324, 12.393], [6.731, 2.635, 11.296], [1.166, 10.366, 10.846], [8.33, 4.993, 7.993], [7.31, 4.896, 9.257], [1.164, 2.842, 8.828], [4.203, 8.786, 9.904], [9.282, 0.323, 10.04], [9.899, 4.312, 11.98], [10.016, 8.405, 7.881], [2.273, 7.023, 7.11], [2.165, 5.665, 6.212], [7.781, 7.34, 11.21], [5.89, 4.426, 8.576], [10.462, 2.546, 6.29], [2.137, 4.033, 8.282], [7.879, 7.685, 6.067], [3.63, 4.686, 13.95], [8.198, 4.75, 6.376], [9.816, 9.944, 7.38], [5.176, 10.099, 6.738], [4.969, 8.501, 6.96], [7.59, 0.715, 6.272], [5.749, 2.625, 14.073], [7.334, 6.287, 10.057], [8.616, 7.689, 7.505], [4.951, 3.952, 14.622], [10.447, 5.841, 12.046], [10.233, 0.429, 11.347], [2.608, 6.528, 8.635], [7.581, 3.663, 10.348], [9.007, 10.452, 6.055], [9.199, 6.88, 11.866], [2.87, 8.04, 10.506], [7.719, 10.411, 10.095], [2.867, 1.556, 11.451], [3.49, 7.952, 6.516], [5.69, 8.618, 12.648], [9.577, 10.104, 12.569], [0.516, 3.418, 10.16], [5.441, 0.747, 17.235], [8.546, 9.016, 5.303], [0.488, 8.902, 13.988], [6.987, 0.029, 8.655], [0.841, 7.789, 7.16], [8.214, 6.169, 5.533], [1.482, 3.083, 5.929], [5.185, 9.038, 11.165], [3.974, 2.521, 12.024], [6.249, 7.796, 6.222], [5.566, 3.624, 7.178], [1.627, 7.212, 9.828], [7.774, 8.845, 10.573], [2.103, 1.564, 8.984], [2.477, 4.132, 6.697], [10.492, 2.224, 7.872], [6.865, 2.967, 12.915], [5.148, 2.819, 10.948], [3.619, 10.246, 9.554], [3.996, 6.233, 13.733], [5.664, 2.043, 7.49], [4.088, 3.887, 6.549], [4.992, 8.235, 8.549], [2.45, 0.623, 10.216], [6.736, 4.058, 6.129], [1.065, 6.164, 10.914], [9.41, 3.754, 5.946], [3.627, 0.423, 21.683], [9.174, 0.431, 19.552], [2.214, 5.68, 22.168], [2.363, 3.955, 18.151], [2.517, 9.178, 19.989], [8.835, 2.181, 23.647], [8.837, 9.177, 23.648], [2.52, 5.688, 20.067], [1.099, 0.43, 21.882], [6.35, 3.931, 21.883], [0.778, 9.181, 23.694], [6.426, 5.672, 18.428], [10.131, 0.429, 23.275], [0.69, 5.895, 13.482], [2.556, 7.351, 18.092], [2.216, 9.18, 22.168], [5.262, 3.968, 18.018], [8.836, 5.681, 23.65], [10.256, 2.29, 19.578], [9.109, 3.976, 19.54], [7.733, 2.251, 20.036], [2.493, 2.16, 20.026], [7.715, 5.673, 20.016], [8.711, 9.382, 14.65], [3.925, 7.475, 19.51], [6.521, 2.276, 18.369], [8.879, 7.424, 21.69], [3.585, 9.178, 23.641], [8.879, 0.425, 21.692], [0.777, 2.181, 23.695], [1.202, 9.129, 18.204], [5.014, 2.063, 19.664], [1.256, 5.757, 18.481], [6.351, 0.432, 21.882], [3.626, 3.927, 21.684], [1.098, 3.93, 21.88], [4.879, 7.43, 23.269], [0.059, 7.382, 18.054], [7.467, 9.181, 22.175], [2.214, 2.181, 22.167], [7.701, 9.113, 19.972], [6.025, 2.18, 23.696], [4.996, 5.691, 19.835], [7.727, 3.939, 18.048], [7.701, 0.462, 18.177], [4.878, 0.429, 23.268], [10.131, 3.929, 23.274], [1.258, 2.024, 18.181], [2.572, 0.457, 18.019], [1.1, 7.429, 21.881], [6.352, 7.431, 21.884], [3.824, 3.912, 19.533], [4.879, 3.93, 23.268], [6.026, 5.68, 23.697], [5.346, 7.38, 17.954], [6.64, 9.09, 18.214], [5.05, 9.356, 19.444], [7.466, 2.181, 22.174], [3.584, 2.178, 23.638], [3.586, 5.681, 23.639], [0.779, 5.679, 23.694], [10.131, 7.429, 23.274], [10.288, 5.648, 19.902], [9.164, 7.432, 19.56], [3.628, 7.426, 21.683], [0.573, 2.605, 16.374], [10.236, 9.16, 19.802], [8.876, 3.928, 21.692], [7.466, 5.681, 22.176], [6.025, 9.182, 23.696], [3.758, 0.433, 19.603], [7.799, 7.397, 18.029], [1.39, 8.628, 15.006], [6.677, 9.881, 15.778], [10.232, 1.973, 11.871], [10.49, 4.75, 15.421], [10.318, 4.371, 17.735], [6.668, 9.695, 13.396], [6.086, 0.623, 16.059], [0.046, 0.356, 18.053], [2.422, 7.753, 14.684], [2.251, 4.609, 14.806], [0.977, 5.071, 14.539], [3.35, 3.93, 12.53], [3.554, 7.501, 14.01], [4.398, 8.504, 13.607], [0.109, 3.852, 16.462], [10.371, 3.215, 11.334], [6.379, 1.733, 15.279], [1.27, 9.133, 16.221], [9.781, 9.462, 13.756], [7.386, 9.65, 14.552]]}, "structure_after_r2SCAN": {"cell_angstrom": [10.5, 10.5, 29.0], "elements": "O O O Si O O Si O O Si Si Si O O Si Si O Si O Si O Si Si Si O O Si O Si O O O Si Si O O Si O O Si O O Si O O O O O O O O O O Si O Si Si O O Si O O O O O O O O Si O O O O Hf Hf O O O O O O O O Hf Hf O O Hf O O O Hf O O O O Hf Hf O O O O Hf O Hf O O O Hf O Hf Hf O O O O O Hf Hf Hf O O O Hf Hf O O Hf O Hf O O O Hf O Hf O O O O Hf O Hf O B O O O O O B O O O B O B O B B O O B B", "tags": "01101111001111000100001000001101110101111011110100001100111001111000101021211221222121121211111111222211122221221211122112212211122222112112221111111111111111111111", "positions_angstrom": [[9.99, 1.163, 5.5], [7.166, 1.06, 11.042], [4.688, 1.89, 13.298], [6.334, 0.602, 7.29], [0.23, 8.094, 9.381], [6.783, 7.402, 12.43], [6.821, 2.635, 11.253], [1.26, 10.414, 10.831], [8.33, 4.993, 7.993], [7.31, 4.896, 9.257], [1.18, 2.827, 8.82], [4.25, 8.81, 9.922], [9.352, 0.315, 9.992], [10.028, 4.302, 12.033], [10.016, 8.405, 7.881], [2.273, 7.023, 7.11], [2.165, 5.665, 6.212], [7.826, 7.348, 11.177], [5.89, 4.426, 8.576], [10.462, 2.546, 6.29], [2.137, 4.033, 8.282], [7.879, 7.685, 6.067], [3.77, 4.868, 13.787], [8.198, 4.75, 6.376], [9.816, 9.944, 7.38], [5.176, 10.099, 6.738], [4.969, 8.501, 6.96], [7.59, 0.715, 6.272], [5.848, 2.781, 14.011], [7.293, 6.282, 10.068], [8.616, 7.689, 7.505], [5.085, 4.152, 14.474], [10.516, 5.852, 11.974], [10.299, 0.417, 11.305], [2.608, 6.528, 8.635], [7.667, 3.658, 10.3], [9.007, 10.452, 6.055], [9.248, 6.846, 11.766], [2.885, 8.09, 10.475], [7.786, 10.414, 10.059], [2.918, 1.672, 11.418], [3.49, 7.952, 6.516], [5.836, 8.707, 12.668], [9.684, 10.011, 12.481], [0.531, 3.364, 10.163], [5.867, 0.985, 17.337], [8.546, 9.016, 5.303], [0.667, 9.071, 14.026], [6.987, 0.029, 8.655], [0.841, 7.789, 7.16], [8.214, 6.169, 5.533], [1.482, 3.083, 5.929], [5.247, 9.012, 11.184], [4.057, 2.612, 11.974], [6.249, 7.796, 6.222], [5.566, 3.624, 7.178], [1.649, 7.248, 9.802], [7.831, 8.841, 10.511], [2.15, 1.563, 8.939], [2.477, 4.132, 6.697], [10.492, 2.224, 7.872], [6.979, 3.02, 12.85], [5.244, 2.814, 10.896], [3.736, 10.308, 9.612], [4.13, 6.405, 13.503], [5.664, 2.043, 7.49], [4.088, 3.887, 6.549], [4.992, 8.235, 8.549], [2.535, 0.687, 10.21], [6.736, 4.058, 6.129], [1.092, 6.127, 10.799], [9.41, 3.754, 5.946], [4.21, 0.849, 21.556], [9.719, 0.838, 19.416], [2.798, 6.106, 22.041], [2.893, 4.367, 18.025], [3.086, 9.609, 19.856], [9.419, 2.607, 23.52], [9.421, 9.603, 23.522], [3.1, 6.107, 19.936], [1.683, 0.856, 21.756], [6.934, 4.357, 21.756], [1.361, 9.607, 23.568], [6.98, 6.093, 18.312], [10.715, 0.855, 23.148], [0.821, 6.073, 13.344], [3.107, 7.77, 17.978], [2.799, 9.606, 22.041], [5.806, 4.378, 17.892], [9.42, 6.107, 23.523], [10.809, 2.711, 19.466], [9.669, 4.409, 19.432], [8.298, 2.664, 19.908], [3.067, 2.568, 19.888], [8.29, 6.094, 19.885], [8.878, 9.502, 14.632], [4.478, 7.887, 19.401], [7.083, 2.684, 18.277], [9.462, 7.85, 21.563], [4.169, 9.604, 23.514], [9.463, 0.851, 21.565], [1.36, 2.607, 23.569], [1.756, 9.548, 18.09], [5.583, 2.501, 19.572], [1.811, 6.18, 18.375], [6.935, 0.858, 21.755], [4.209, 4.353, 21.558], [1.681, 4.356, 21.753], [5.462, 7.856, 23.143], [0.606, 7.796, 17.926], [8.05, 9.607, 22.048], [2.797, 2.607, 22.04], [8.288, 9.569, 19.85], [6.608, 2.606, 23.569], [5.571, 6.102, 19.718], [8.273, 4.339, 17.934], [8.245, 0.889, 18.012], [5.462, 0.855, 23.141], [10.715, 4.355, 23.147], [1.805, 2.426, 18.091], [3.114, 0.865, 17.891], [1.684, 7.855, 21.755], [6.936, 7.857, 21.758], [4.381, 4.328, 19.4], [5.462, 4.356, 23.142], [6.609, 6.106, 23.57], [5.883, 7.802, 17.848], [7.152, 9.504, 18.143], [5.62, 9.727, 19.434], [8.049, 2.607, 22.048], [4.167, 2.604, 23.511], [4.169, 6.107, 23.512], [1.362, 6.105, 23.567], [10.714, 7.855, 23.147], [10.867, 6.082, 19.81], [9.726, 7.854, 19.433], [4.211, 7.852, 21.556], [0.964, 2.99, 16.343], [10.81, 9.574, 19.678], [9.46, 4.354, 21.565], [8.05, 6.107, 22.05], [6.609, 9.608, 23.569], [4.352, 0.843, 19.45], [8.336, 7.829, 17.926], [1.67, 8.852, 14.957], [6.913, 10.15, 15.737], [10.242, 1.943, 11.884], [10.678, 5.027, 15.335], [10.827, 4.831, 17.661], [6.834, 9.809, 13.364], [6.334, 0.876, 16.078], [0.59, 0.765, 17.938], [2.56, 7.829, 14.609], [2.417, 4.838, 14.673], [1.141, 5.306, 14.425], [3.475, 4.06, 12.404], [3.714, 7.635, 13.953], [4.593, 8.656, 13.695], [0.47, 4.221, 16.415], [10.424, 3.188, 11.362], [6.473, 1.987, 15.276], [1.779, 9.526, 16.086], [9.94, 9.527, 13.734], [7.564, 9.816, 14.512]]}, "notes_on_the_results": {"known_limit": "The melt's height was fixed by an assumed volume for each oxide, mostly near its crystal's, so the added thickness largely repeats that input, and says little about which volumes suit a glass. Also, the blank's own HfO₂ opens about two Si–O–Si bridges a cell, and leaves about four more oxygens on one Si, so a gain in bridges against the blank needn't mean that a layer makes any. "}, "run_times": ["melt and quench of 2 cells with the learned potential PET-MAD, 64 runs (164 atoms): 2,351 to 4,803 s each on 4 vCPUs (AMD EPYC, Intel Xeon).", "r²SCAN relaxation, 128 runs (164 atoms): 96 to 655 s each on 16 vCPUs (AMD EPYC, Intel Xeon).", "HSE06 single point, 4 runs (164 atoms): 414 to 902 s each on 16 vCPUs (AMD EPYC, Intel Xeon)."]}